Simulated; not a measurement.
{"formula": "Li2Sr2Al(PO4)3", "space_group": "P2_1/c", "property": "band gap", "method": {"name": "HSE06, without phonons or spin–orbit coupling, but for the values that name the coupling", "program": "dft"}, "structure": {"cell": {"a": 4.936, "b": 22.103, "c": 9.812, "beta": 118.75}, "sites": [["Li", "4e", 0.1717, 0.2329, 0.4305], ["Li", "4e", 0.1802, 0.5685, 0.4029], ["Sr", "4e", 0.478, 0.6612, 0.7418], ["Sr", "4e", 0.4777, 0.1602, 0.2633], ["Al", "4e", 0.4897, 0.5093, 0.2507], ["P", "4e", 0.1262, 0.0658, 0.9028], ["P", "4e", 0.1677, 0.7272, 0.4092], ["P", "4e", 0.1764, 0.0765, 0.4349], ["O", "4e", 0.0935, 0.1266, 0.8251], ["O", "4e", 0.1283, 0.2497, 0.731], ["O", "4e", 0.1491, 0.6574, 0.416], ["O", "4e", 0.1741, 0.567, 0.1328], ["O", "4e", 0.1929, 0.5462, 0.6143], ["O", "4e", 0.1978, 0.7465, 0.0611], ["O", "4e", 0.2434, 0.1448, 0.4554], ["O", "4e", 0.2444, 0.0166, 0.8355], ["O", "4e", 0.2649, 0.0535, 0.3132], ["O", "4e", 0.3575, 0.0702, 0.0799], ["O", "4e", 0.3601, 0.0478, 0.5951], ["O", "4e", 0.454, 0.7443, 0.3941]], "relaxed_in": "r²SCAN", "starting_structure": "a measured one from the Crystallography Open Database"}, "values": {"band_gap_eV": 7.42, "gap_type": "direct", "valence_top_at": "Γ", "conduction_bottom_at": "Γ", "least_direct_gap_eV": 7.42, "band_gap_with_spin_orbit_eV": 7.42}, "ground_state": {"method": "r²SCAN", "program": "dft", "energy_above_hull_meV_per_atom": 0, "band_gap_eV": 6.28, "magnetic_order": "none"}, "notes_on_the_results": {"notes": ["Spin–orbit coupling doesn't change the gap in r²SCAN on this structure, and so is taken not to change HSE06's."], "on_the_method": {"known_error": "In our tests on 19 crystals other than halides to which it gave over 6 eV, HSE06 missed the measured gap, mostly an edge of absorption, by 0.65 eV on average, and was usually too narrow."}}, "run_times": {"this_property": ["HSE06 single point with band energies (80 atoms, 6 k-points, bands at 6 k-points): 41 s on 32 vCPUs (AMD EPYC).", "r²SCAN+SOC single point with band energies (80 atoms, 12 k-points, with a search for the band edges over many further k-points): 59 s on 16 vCPUs (AMD EPYC).", "Together these used 38 vCPU-minutes.", "Of these, the runs added for a study of the band edges with spin–orbit coupling (methods run: r²SCAN+SOC) used 16 vCPU-minutes.", "A calculation may also rest on runs that weren't added for it."]}}